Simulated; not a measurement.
{"formula": "Zr2TiNi2Pd2As4", "space_group": "Pm", "property": "plasma frequency and Fermi velocity", "method": {"name": "r²SCAN", "program": "The DFT code and BoltzTraP2 26.3.1", "known_error": "In our tests on 28 metals, its plasma frequencies missed the measured ones by 13% in the median and were mostly too high, most of all in the magnets Fe and FeSn, at 1.7 and 2.6 times the measured."}, "notes": ["BoltzTraP2 interpolated the bands from 819 irreducible k-points. The sums over the Fermi surface are at 300 K, without spin–orbit coupling. The plasma frequency is Drude's, unscreened. All electrons are taken to have one mean free path λ, which isn't calculated. Correlations that make electrons heavier are left out."], "caution": "Some of these results are doubtful; see the notes after them.", "values": {"plasma_frequency_eV": 1.07, "rms_fermi_velocity_1e5_m_per_s": 1.92, "resistivity_times_mean_free_path_1e-16_ohm_m2": 89.7, "lowest_plasma_frequency_eV": 0.81, "highest_plasma_frequency_eV": 1.2, "resistivity_times_mean_free_path_along_best_axis_1e-16_ohm_m2": 66.3, "resistivity_times_mean_free_path_along_worst_axis_1e-16_ohm_m2": 157}, "structure": {"cell": {"a": 6.526, "b": 3.831, "c": 7.31, "beta": 89.83}, "sites": [["Zr", "1a", 0, 0, 0], ["Zr", "1a", 0.4951, 0, 0.1532], ["Ti", "1b", 0.5554, 0.5, 0.5259], ["Ni", "1a", 0.4114, 0, 0.7734], ["Ni", "1a", 0.8906, 0, 0.3819], ["Pd", "1b", 0.1789, 0.5, 0.2739], ["Pd", "1b", 0.671, 0.5, 0.8929], ["As", "1a", 0.2759, 0, 0.4796], ["As", "1a", 0.7923, 0, 0.6855], ["As", "1b", 0.2773, 0.5, 0.9234], ["As", "1b", 0.7859, 0.5, 0.2266]], "relaxed_in": "r²SCAN", "starting_structure": "a calculated one from the Open Quantum Materials Database"}, "ground_state": {"method": "r²SCAN", "program": "dft", "energy_above_hull_meV_per_atom": 44, "magnetic_order": "none"}, "notes_on_the_results": {"notes": ["The plasma frequency is 1.20 eV along b, 1.15 at 20° from c and 0.81 at 20° from the normal to the bc plane, with a root mean square of 1.07. On their own k-mesh, these sums have 0.20 states per eV and atom at the Fermi level.", "The resistivity times λ is 66.3 × 10⁻¹⁶ Ω m² along b, 83.2 at 19° from c and 157 at 19° from the normal to the bc plane, with a harmonic mean of 89.7.", "In this method it has few carriers, whose number rests on a slight overlap of the bands, so these figures are only rough."]}, "run_times": {"this_property": ["r²SCAN single point with band energies, 5 runs (11 atoms, 240 k-points): from 28 s (bands at 120 k-points) to 78 s (bands at 320 k-points) on 16 vCPUs (Intel Xeon), summing to 5.1 min.", "BoltzTraP2, band interpolation and Boltzmann transport, 3 runs (11 atoms, 4 bands): from 2 s (120 irreducible k-points) to 5 s (819 irreducible k-points) on 4 vCPUs (Intel Xeon), summing to 10 s.", "Together these used 82 vCPU-minutes."]}}